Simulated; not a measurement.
{"step": "CH3C(CH)C(CH2)CH2* → CH3C(C)C(CH2)CH2* + H*", "face": "Ru(10-15)", "about": "Part of a network of reactions for the thermal atomic layer deposition of Ru on itself. The slab was cut from the crystal at rev-vdW-DF2's lattice (a = 2.711, c = 4.276 Å), and is 7.2 Å thick, with its lowest 50% of atoms held. It has narrow (0001) terraces, between steps of both close-packed sorts. In rev-vdW-DF2's tests of this slab with Cl, CO and an adatom, a finer k-mesh than the energies' moved an energy of adsorption by up to 0.01 eV (0.6%), a wider cell (where the site was the same) by 0.01 eV (0.6%), and more held layers by 0.13 eV (7.0%), where the percentages are of those energies' mean size.", "method": "Plane-wave PAW DFT in our DFT code. rev-vdW-DF2 made the structures and vibrations, from starts that learned potentials proposed, and r²SCAN+rVV10, optB88-vdW and RPBE are single points on those structures. optB88-vdW is close kin to rev-vdW-DF2, so their agreement shows little, and RPBE has no dispersion, so it binds large fragments too weakly. A star marks what is adsorbed. Each fragment is alone in its cell on a clean face, where a film that grows is crowded and rough. Energies are electronic, with no zero-point energy unless they say so. The slab is Ru80, with its lowest 40 atoms held, in a cell of 1.35 nm² by 25 Å, with a dipole correction. Its k-mesh is 2×2 shifted for structures and 3×3 for energies, which are extrapolated from a Gaussian smearing of 0.2 eV. Each energy had a search for lower electronic states. rev-vdW-DF2's also tested for a magnet, and the other methods have spin only where it found one. Wavenumbers are with the slab held still, so by the reduced mass the stretch of a bond to one of its atoms is too low, by up to about half where that atom is much the lighter. Reactants and products are each at their lowest found, and apart, from runs that aren't among those timed here. Atoms count as bonded within 1.22 times the sum of their covalent radii plus 0.1 Å, and hollows of different stacking aren't told apart.", "search": "The learned potential PET-MAD began 18 scans and 40 guesses with the bonds half made, and refined the lowest, which it also tried at 24 other places. Another learned potential climbed from 32 copies of the lowest tops. DFT tried 1 of the lowest paths, and a lower one may exist. Moves between sites and conformers are taken to be faster than the step. One calculator jumped between all these structures, which is the likely cause of any warning on its trajectory's energy.", "known_errors": ["Against 15 barriers of small molecules on Ru, Rh, Ir and NiAl, derived from measurements (three are those of functionals that match molecular beams, one of them RPBE), the mean absolute error was 0.41 eV (46% of the mean size) in rev-vdW-DF2, 0.50 (55%) in r²SCAN+rVV10, 0.35 (39%) in optB88-vdW and 0.16 (18%) in RPBE. On average rev-vdW-DF2 put the 7 from the gas 0.56 eV (77%) too low, the 5 splittings on the surface 0.29 eV (31%) too low and the 3 recombinations 0.28 eV (22%) too high. In rev-vdW-DF2, 29 differences between them of over 0.2 eV (0.87 on average) were 58% off, and 86% had the right sign. So rev-vdW-DF2 missed our pass mark (0.2 eV and 25%, with differences under 50% off and 85% right in sign). RPBE met it. Trends between faces are barely tested. No measured case had a halogen, a precursor or a large ligand, or was on Mo or a silicide.", "A random 162 steps were searched again on PET-MAD alone, about three times as hard and from another seed. In rev-vdW-DF2 its top was over 0.1 eV lower (about 14% of a typical barrier) in 24, and that much higher in 11. Only 10 of the lower ones were converged saddles that lead to the products, and those were at most 0.5 eV lower.", "As a test of the program alone, VASP made r²SCAN+rVV10 single points on the same structures for 1099 steps of smaller fragments without spin. Its barriers differed from our DFT code's by a mean 0.004 eV (0.6% of their mean size), and by at most 0.03."], "outcome": "The top is a saddle that was converged on DFT's forces, with a negative curvature along its mode. DFT relaxations from its two sides gave the structures before and after it. Those could stop at 0.05 eV/Å, so either may be a shelf and no true minimum.", "top_above_the_reactants_eV": {"rev-vdW-DF2": 0.16, "r²SCAN+rVV10": 0.11, "optB88-vdW": 0.23, "RPBE": 0.33, "range": "0.22 eV, 106% of their mean size (0.12 eV without RPBE)"}, "reaction_energy_eV": {"rev-vdW-DF2": -0.64, "r²SCAN+rVV10": -0.74, "optB88-vdW": -0.61, "RPBE": -0.49, "range": "0.25 eV, 40% of their mean size (0.13 eV without RPBE)", "signs": "agree"}, "rates": {"about": "By transition-state theory, at kT/h over the highest in free energy of the top and the two sides, with no tunnelling, diffusion or count of equivalent paths. Where two fragments meet, a constant is per site, and is to be multiplied by both coverages. The adsorbate's atoms vibrate harmonically on a rigid slab, with imaginary modes and those under 50 cm⁻¹ raised to that, which understates the entropy of what is loosely bound.", "°C": [200, 300, 400], "forward": {"rev-vdW-DF2_zero_point_change_to_the_top_eV": -0.14, "rev-vdW-DF2_prefactor_over_the_top_at_300_°C_per_s": "9.1e+12", "log10_rate_constant_per_s": {"rev-vdW-DF2": [12.6, 12.8, 12.9], "r²SCAN+rVV10": [13.0, 13.1, 13.1], "optB88-vdW": [11.9, 12.2, 12.3], "RPBE": [10.8, 11.3, 11.6], "range": [2.2, 1.8, 1.5], "range_without_RPBE": [1.1, 0.9, 0.8]}}, "backward": {"rev-vdW-DF2_zero_point_change_to_the_top_eV": -0.01, "rev-vdW-DF2_prefactor_over_the_top_at_300_°C_per_s": "5.6e+12", "log10_rate_constant_per_s": {"rev-vdW-DF2": [4.2, 5.8, 6.8], "r²SCAN+rVV10": [3.6, 5.2, 6.4], "optB88-vdW": [3.9, 5.5, 6.6], "RPBE": [4.0, 5.6, 6.7], "range": [0.6, 0.6, 0.4], "range_without_RPBE": [0.6, 0.6, 0.4]}}}, "in_rev-vdW-DF2": {"apart": {"CH3C(CH)C(CH2)CH2*": "C to 3 Ru; C to 1 Ru (×3)", "CH3C(C)C(CH2)CH2*": "C to 3 Ru; C to 1 Ru (×3); C to 2 Ru", "H*": "H to 2 Ru"}, "along_the_path": {"before": {"eV_against_the_top_on_the_structures_mesh": -0.01, "parting_C1–H2_Å": 1.27, "bonded": "C to 3 Ru; H to 1 Ru; C to 1 Ru (×3); C to 2 Ru"}, "top": {"eV_against_the_top_on_the_structures_mesh": 0.0, "parting_C1–H2_Å": 1.42, "bonded": "C to 3 Ru; H to 1 Ru; C to 1 Ru (×3); C to 2 Ru"}, "after": {"eV_against_the_top_on_the_structures_mesh": -0.75, "parting_C1–H2_Å": 3.13, "bonded": "C to 3 Ru; H to 3 Ru; C to 1 Ru (×3); C to 2 Ru"}}, "at_the_top": {"bonds_to_the_slab_Å": {"C1–Ru(s)": [2.05, 2.09, 2.14], "H2–Ru(s)": [1.69], "C3–Ru(s)": [2.34], "C8–Ru(s)": [2.27, 2.52], "C9–Ru(s)": [2.09], "C12–Ru(s)": [2.17]}, "own_bonds_Å": {"C1–C3": 1.46, "C3–C4": 1.52, "C3–C8": 1.47, "C8–C9": 1.46, "C8–C12": 1.44}, "bader_charge_e": -0.81, "bader_charges_e": {"C1": -0.46, "C3": -0.08, "C4": 0.03, "C8": -0.09, "C9": -0.18, "C12": -0.15}, "work_function_eV": {"clean": 4.87, "with_it": 4.44}, "d_band_centre_of_the_bonded_atoms_when_clean_eV": -1.45, "largest_move_of_a_slab_atom_Å": 0.15, "wavenumbers_cm-1": "536i 117 121 136 169 235 300 341 349 410 440 450 490 567 594 615 629 649 761 855 896 930 956 972 988 1088 1202 1280 1287 1343 1384 1392 1402 1426 1819 2853 2926 2982 3015 3025 3056 3097", "structure_Å": "C1 0.00 0.00 0.12; H2 -1.22 0.07 0.84; C3 0.85 -0.65 1.11; C4 0.26 -1.76 1.94; H5 -0.38 -2.43 1.34; H6 -0.38 -1.32 2.74; H7 1.02 -2.38 2.43; C8 1.98 0.09 1.70; C9 1.94 1.55 1.85; H10 0.93 1.98 1.95; H11 2.67 1.96 2.55; C12 3.12 -0.72 2.06; H13 4.02 -0.20 2.42; H14 2.96 -1.70 2.51; Ru(s) 0.27 1.41 -1.39; Ru(s) 0.55 -1.32 -1.48; Ru(s) -1.88 -0.19 -0.69; Ru(s) 2.84 -1.04 -0.07; Ru(s) 2.63 1.72 -0.12"}}, "run_times": ["a search for a fragment's poses with the learned potential PET-MAD (94 atoms): 1,000 s on 16 vCPUs (Intel Xeon).", "a search for a step's saddles with the learned potential PET-MAD (94 atoms): 452 s on 16 vCPUs (AMD EPYC).", "rev-vdW-DF2 search for a saddle and its ends in our DFT code, with the learned potential PET-MAD choosing the steps (94 atoms): 749 s on 16 vCPUs (AMD EPYC).", "rev-vdW-DF2 relaxation of a slab in our DFT code (80 atoms): 45 s on 16 vCPUs (AMD EPYC).", "rev-vdW-DF2 single point on a slab in our DFT code, with a search for lower electronic states, 3 runs (80 to 94 atoms): 31 to 474 s each on 16 vCPUs (AMD EPYC).", "r²SCAN+rVV10 single point on a slab in our DFT code, with a search for lower electronic states, 2 runs (80 to 94 atoms): 170 to 283 s each on 16 vCPUs (AMD EPYC).", "optB88-vdW single point on a slab in our DFT code, with a search for lower electronic states, 2 runs (80 to 94 atoms): 45 to 81 s each on 16 vCPUs (AMD EPYC).", "RPBE single point on a slab in our DFT code, with a search for lower electronic states, 2 runs (80 to 94 atoms): 39 to 55 s each on 16 vCPUs (AMD EPYC).", "searches for saddles and their ends with a learned potential, and not DFT (94 atoms): 20 s on one shared H100.", "rev-vdW-DF2 force constants of an adsorbate by finite differences in our DFT code, 3 runs (94 atoms): 708 to 1,340 s each on 16 vCPUs (AMD EPYC, Intel Xeon)."]}